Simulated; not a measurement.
{"formula": "PtTiTe2", "space_group": "P2_1/c", "property": "one free layer's structure and bands, and the energy to peel it off the crystal", "method": {"name": "r²SCAN+rVV10, with HSE06 for the gap that is marked so", "program": "dft", "known_error": "In our tests its exfoliation energies lay within the wide scatter of measurements for three crystals and 35% under the one measurement for a fourth, the gaps of 11 monolayers were on average a fifth narrower than tunnelling spectra give on a substrate (which itself narrows them), and the ionisation energies of three dichalcogenides were within 0.15 eV of the usual values on a substrate, so that with the narrow gaps their affinities came out 0.4 to 0.6 eV too large, while wide-gap BN's ionisation energy was 1.5 eV too small. Those tests were all without HSE06."}, "notes": ["X lies along the layer's a, and Y along its b.", "The layer's other figures leave out spin–orbit coupling.", "The shortest contact between the crystal's layers is Te–Te.", "The layer was relaxed with about 14 Å of vacuum between its images, keeping its symmetry, and wasn't tested for distortions or unstable vibrations. Its cell is converged to about 0.3% by its stress, with any steps made between relaxations in fixed cells.", "The space group and the ground state are the bulk crystal's, as are the sizes of the errors in the later notes, though their warnings about the method hold for the layer too.", "The remaining notes are on the crystal's structure and ground state.", "Without spin–orbit coupling, a narrow gap in r²SCAN+rVV10 of a compound of Sb, Te, Hg or Tl can be too wide as well as too narrow.", "With spin–orbit coupling a gap in r²SCAN+rVV10 is usually too narrow, so it needn't be nearer the real one than the gap without."], "caution": "Some of these results are doubtful; see the notes after them.", "values": {"exfoliation_energy_meV_per_Å2": 21.8, "exfoliation_energy_meV_per_atom": 73, "layer_band_gap_eV": 0.48, "layer_gap_is_direct": null, "layer_least_direct_gap_eV": 0.51, "layer_least_direct_gap_at": "Γ", "layer_band_gap_hse06_eV": 0.89, "layer_band_gap_with_spin_orbit_eV": 0.44, "layer_ionisation_energy_eV": 4.94, "layer_electron_affinity_eV": 4.46, "layer_magnetic_order": "none", "layer_thickness_between_outermost_nuclei_Å": 4.73, "layer_strain_when_freed_percent": {"least": -0.2, "greatest": 0.5}, "layer_spacing_in_the_crystal_Å": 7.48, "shortest_contact_between_layers_Å": 3.89}, "structure": {"free_layer": {"layer_group_in_its_standard_setting": "p2_1/b11", "cell": {"a": 6.657, "b": 8.072, "gamma": 90.0}, "columns": ["element", "x", "y", "height_Å"], "atoms": [["Pt", 0.1668, 0.4858, -0.742], ["Pt", 0.3332, 0.9858, -0.742], ["Pt", 0.6669, 0.0142, 0.742], ["Pt", 0.8331, 0.5142, 0.742], ["Ti", 0.5353, 0.6986, -0.255], ["Ti", 0.9647, 0.1986, -0.255], ["Ti", 0.0353, 0.8014, 0.255], ["Ti", 0.4647, 0.3014, 0.255], ["Te", 0.2289, 0.2331, -2.363], ["Te", 0.2711, 0.7331, -2.363], ["Te", 0.7216, 0.4279, -1.706], ["Te", 0.7784, 0.928, -1.706], ["Te", 0.2215, 0.0721, 1.706], ["Te", 0.2785, 0.572, 1.706], ["Te", 0.7289, 0.2669, 2.363], ["Te", 0.7711, 0.7669, 2.363]], "relaxed_in": "r²SCAN+rVV10"}, "bulk_crystal": {"cell": {"a": 8.253, "b": 6.626, "c": 8.088, "beta": 115.02}, "sites": [["Pt", "4e", 0.1013, 0.1659, 0.0584], ["Ti", "4e", 0.0338, 0.5347, 0.8164], ["Te", "4e", 0.2277, 0.724, 0.1689], ["Te", "4e", 0.3172, 0.2304, 0.4042]], "relaxed_in": "r²SCAN+rVV10", "starting_structure": "a calculated one from the Alexandria database"}}, "ground_state": {"method": "r²SCAN+rVV10", "program": "dft", "energy_above_hull_meV_per_atom": 79, "magnetic_order": "none"}, "notes_on_the_results": {"notes": ["The layer's gap comes out indirect, with its valence top at a point 0.3 of the way from Γ to X and its conduction bottom at Γ, but by under 0.1 eV, too little for the method to settle.", "In HSE06, by the DFT code, at the same positions and without spin–orbit coupling, the layer's gap is 0.89 eV, direct or nearly so. The crystal's gap in HSE06 is 0.72 eV.", "In the DFT code's r²SCAN+rVV10, the layer's gap is 0.44 eV with spin–orbit coupling and 0.48 eV without. The gaps alone don't show whether it has inverted the bands."]}, "run_times": {"this_property": ["r²SCAN+rVV10 single point, 9 runs (16 atoms, 100 k-points): 10 to 28 s each on 16 vCPUs (Intel Xeon), summing to 2.6 min.", "r²SCAN+rVV10 single point, 3 runs (16 atoms, cell with vacuum): from 38 s to 60 s (both of those: 20 k-points) on 4 vCPUs (Intel Xeon), summing to 2.5 min.", "r²SCAN+rVV10 relaxation in a fixed cell, 4 runs (16 atoms, 20 k-points, cell with vacuum): from 18 s to 28 s (both of those: 5 steps) on 16 vCPUs (Intel Xeon), summing to 87 s.", "r²SCAN+rVV10 single point with band energies, 4 runs (16 atoms, 20 k-points, cell with vacuum): from 29 s (bands at 28 k-points) to 56 s (bands at 56 k-points) on 16 vCPUs (Intel Xeon), summing to 2.6 min.", "HSE06 single point with band energies (16 atoms, 9 k-points, bands at 1 k-point, cell with vacuum): 21 s on 32 vCPUs (Intel Xeon).", "HSE06 single point with band energies (16 atoms, 36 k-points, bands at 1 k-point): 53 s on 16 vCPUs (Intel Xeon).", "HSE06 single point (16 atoms, 9 k-points, cell with vacuum): 20 s on 32 vCPUs (Intel Xeon).", "HSE06 single point (16 atoms, 36 k-points): 40 s on 16 vCPUs (Intel Xeon).", "r²SCAN+rVV10+SOC single point with band energies, 2 runs (16 atoms, 12 k-points, cell with vacuum): 42 s (with a search for the band edges over many further k-points) and 77 s (bands at 15 k-points) on 16 vCPUs (Intel Xeon).", "Together these used 3.3 vCPU-hours."]}}